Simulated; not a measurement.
{"material": "amorphous SiO₂/largely crystalline HfO₂ with an oxide layer of 50% Pm and 50% Sm, at 10.9×10¹⁴ cations/cm²", "family": "thinner and thicker dipole layers between amorphous silica and largely crystalline hafnia", "design": {"dopant": "Pm", "codopant": "Sm", "share": 50, "cations": 12}, "added_cations_1e14_per_cm2": {"Pm": 5.44, "Sm": 5.44}, "method": "Learned potentials made this structure. NEP89 quenched the two films, and PET-MAD relaxed them, and then, with every mass set to 25 u, melted the middle of the stack at 5000 K, held it at 3200 K for 4.5 ps, cooled it to 1400 K in 9 ps and then to 100 K, and relaxed it. r²SCAN in our DFT code at 500 eV (PAW, Γ point, dipole correction) then relaxed it for up to 12 steps, towards 0.12 eV/Å. Atoms tagged 0 stayed where the potentials put them, and those tagged 2 moved as one body. The undoped stacks' and crystalline oxides' values were calculated beforehand in our DFT code, with the same PAW files. A threshold shift is the vacuum step of a blank, which is the same stack with a layer of HfO₂, less this stack's. The learned potential is poor for open 4f shells, so it melted La in place of Pm, and only the DFT relaxation tells the two apart. There Pm is trivalent, with its 4f electrons held in the core, so their levels are left out of the gap. The learned potential is poor for open 4f shells, so it melted Y in place of Sm, and only the DFT relaxation tells the two apart. There Sm is trivalent, with its 4f electrons held in the core, so their levels are left out of the gap. The blank's layer has as many cations as this one. What HSE06 adds to the blank is taken from a blank with eight. No cell was tested for whether bonds still join the silica to the hafnia.", "check_against_measurements": "At this dose the method failed its check. With La, Al and Y, mean shifts from the blank were 0.37 V off, where predicting no shift gives 0.29, though the three came out in the measured order. From the stack with no layer, which wasn't the check's zero, they were 0.20 V off. The measured values were interpolated or scaled from other doses, and the other elements and quantities are unchecked at this one. No measured shift was compared for Pm. No measured shift was compared for Sm.", "limits": "There is no silicon channel, gate metal or fixed charge, and the layer was put at the interface by hand. The potentials have no explicit long-range electrostatics. PET-MAD's energies favour large dipoles more than r²SCAN's do, so it probably exaggerates differences between layers. The slab's free faces can set its gap. The melt's height is fixed by an assumed volume for each oxide, which the added thickness mostly repeats.", "note": "This is one small glass. Its step scatters from glass to glass by 0.6 to 1.2 V, depending on the layer, so only the mean of many is a prediction. A state's shares are as our DFT code divides it among the atoms, and another division would give other shares.", "caution": "Some of these results are doubtful; see the notes after them.", "zero_of_the_shifts": "The blank only adds HfO₂ to HfO₂, which should shift nothing, yet its vacuum step lies 0.41 ± 0.05 V from that of the stack with no layer, for an unknown cause. So the zero of these shifts is unsure by about that much, and those from the blank were mostly more negative than the measured ones.", "threshold_shift_of_all_cells_V": {"mean": -0.766, "standard_error": 0.071, "cells": 128, "mean_from_the_stack_with_no_layer": -0.356}, "r2SCAN": {"vacuum_step_hafnia_less_silica_eV": -0.954, "slab_gap_eV": 4.526, "highest_filled_state_shares": {"O": 0.95, "Si": 0.0, "Hf": 0.05, "Pm": 0.0, "Sm": 0.0}, "lowest_empty_state_shares": {"O": 0.4, "Si": 0.0, "Hf": 0.6, "Pm": 0.0, "Sm": 0.0}, "threshold_shift_V": -0.283, "largest_force_left_eV_per_angstrom": 0.274, "dopants": {"Pm": {"effective_coordination_number": 5.58, "oxygen_bond_angstrom": 2.388, "share_of_its_oxygens_on_Si": 0.53, "share_of_its_oxygens_on_Hf": 0.41}, "Sm": {"effective_coordination_number": 6.01, "oxygen_bond_angstrom": 2.382, "share_of_its_oxygens_on_Si": 0.44, "share_of_its_oxygens_on_Hf": 0.48}}, "Si_O_Si_bridges": 40, "oxygens_on_one_Si": 16, "O_O_bonds": 0}, "structure_from_the_learned_potentials": {"cell_angstrom": [10.5, 10.5, 31.0], "elements": "O Si O O Si Si O O O O O Si O Si O Si O O Si O O O O Si Si O Si O Si O Si O O O Si Si O O Si O O O Si O Si O Si Si Si O O O Si Si O O O Si O O O O O O O Si O O O O O O O O O Hf Hf O O O O O O O O Hf O O O O O O O Hf O O O O O O Hf Hf O O O O Hf O Hf Hf O O O Hf Hf O O O O Hf O O O Hf O Hf O O O Hf Hf Hf O Hf O Hf O Hf Hf Hf Hf O O Hf O Pm Pm O Sm O Pm O Sm O O Sm O Pm O O O Pm O O Sm Sm O O O Sm O O Pm O", "tags": "100000110010011000101101101111001010101110010001001100001110001000001010212211122222122112221212211112211111122111121221112122222222221111221111111111111111111111111111111111", "positions_angstrom": [[8.426, 9.506, 9.86], [5.124, 1.172, 6.456], [5.323, 3.706, 8.794], [8.865, 1.651, 6.159], [7.66, 2.62, 6.678], [10.136, 1.412, 7.129], [7.768, 0.295, 12.048], [1.445, 9.396, 10.328], [8.237, 4.099, 6.425], [4.528, 6.225, 8.8], [7.814, 4.88, 14.762], [8.641, 9.618, 8.286], [7.549, 8.554, 5.434], [3.754, 0.966, 12.257], [3.132, 2.48, 12.12], [0.167, 6.698, 8.82], [8.772, 8.165, 7.584], [3.753, 8.69, 9.261], [2.81, 9.936, 9.644], [9.89, 0.076, 8.007], [9.392, 3.857, 10.484], [5.329, 1.073, 12.697], [0.75, 8.021, 8.024], [0.596, 8.401, 11.272], [9.254, 5.287, 15.507], [2.434, 0.303, 8.319], [6.01, 7.435, 11.928], [4.911, 6.303, 12.435], [2.323, 3.554, 11.168], [3.306, 4.381, 10.203], [5.025, 7.752, 8.844], [9.002, 6.321, 5.615], [6.273, 1.87, 10.504], [10.246, 2.674, 8.157], [8.996, 10.428, 11.058], [6.013, 2.256, 8.991], [1.415, 7.741, 12.447], [3.163, 4.462, 7.396], [10.208, 2.664, 9.818], [0.93, 1.2, 16.168], [7.488, 6.812, 12.365], [3.552, 1.296, 6.075], [1.809, 5.321, 7.094], [9.206, 4.613, 16.982], [9.44, 5.14, 6.644], [1.423, 5.681, 8.647], [2.34, 0.419, 6.71], [9.905, 0.735, 15.842], [8.935, 7.883, 5.975], [7.305, 10.165, 7.561], [3.095, 0.342, 13.577], [6.874, 0.245, 14.907], [4.047, 4.688, 8.788], [1.264, 8.144, 6.474], [5.156, 1.198, 8.094], [0.493, 4.634, 6.374], [5.92, 7.779, 10.274], [6.729, 1.58, 12.029], [9.696, 1.245, 10.484], [9.471, 5.82, 8.121], [0.996, 1.225, 6.304], [10.416, 8.448, 5.571], [10.327, 4.536, 14.504], [2.024, 6.709, 6.228], [6.22, 2.295, 5.966], [6.49, 9.203, 6.513], [7.465, 2.416, 8.282], [5.609, 8.139, 7.368], [10.401, 7.195, 10.344], [2.268, 9.375, 6.187], [1.27, 2.722, 10.29], [5.518, 10.246, 5.778], [4.383, 5.068, 25.516], [4.205, 1.048, 16.493], [6.867, 10.317, 23.748], [8.342, 3.317, 25.135], [1.625, 5.243, 20.326], [5.273, 8.586, 21.807], [3.543, 6.467, 14.997], [1.617, 3.314, 23.75], [4.385, 8.566, 25.513], [6.864, 3.318, 23.753], [9.59, 3.326, 23.548], [4.385, 1.567, 25.513], [7.687, 6.791, 18.169], [5.752, 5.068, 24.043], [4.342, 10.319, 23.556], [8.864, 3.046, 19.147], [0.782, 3.258, 20.149], [1.617, 6.814, 23.752], [1.943, 1.562, 25.563], [9.637, 1.569, 25.502], [2.673, 9.996, 20.875], [0.504, 5.064, 24.035], [8.31, 1.318, 20.912], [7.197, 8.568, 25.564], [1.942, 5.062, 25.565], [8.415, 5.04, 20.826], [3.497, 4.697, 20.636], [5.75, 1.506, 21.956], [3.491, 10.407, 17.996], [0.507, 8.563, 24.032], [4.339, 6.819, 23.557], [6.046, 3.193, 19.733], [7.532, 9.552, 18.154], [2.579, 3.511, 16.091], [4.899, 3.336, 21.3], [4.986, 0.033, 19.337], [6.226, 8.135, 17.8], [0.507, 1.563, 24.032], [7.198, 1.566, 25.563], [5.343, 3.484, 14.795], [0.122, 10.222, 19.924], [9.305, 10.172, 21.483], [1.665, 1.328, 20.527], [1.943, 8.565, 25.563], [1.621, 5.222, 18.347], [6.866, 6.817, 23.753], [1.62, 10.315, 23.747], [4.574, 3.158, 16.503], [8.303, 8.474, 21.158], [0.063, 6.981, 19.811], [9.636, 5.069, 25.509], [9.372, 3.175, 21.092], [9.637, 8.566, 25.504], [8.343, 6.815, 25.136], [4.337, 3.322, 23.558], [9.59, 6.818, 23.547], [7.195, 5.067, 25.566], [3.088, 3.313, 25.142], [8.344, 10.316, 25.133], [5.754, 1.566, 24.041], [9.593, 10.318, 23.547], [3.09, 10.313, 25.139], [5.094, 5.143, 16.999], [9.31, 6.76, 21.437], [2.616, 7.058, 20.827], [4.6, 6.748, 21.173], [3.089, 6.813, 25.142], [5.755, 8.568, 24.041], [4.592, 10.481, 21.372], [0.306, 5.175, 21.891], [3.39, 1.894, 21.241], [1.406, 8.574, 20.208], [9.652, 9.636, 15.82], [1.502, 2.555, 14.324], [8.834, 4.805, 12.413], [9.903, 9.365, 11.921], [4.913, 9.983, 14.827], [5.668, 5.176, 21.91], [3.218, 6.571, 17.283], [6.535, 2.719, 17.174], [7.508, 2.374, 15.14], [4.432, 8.894, 16.907], [7.414, 2.819, 12.774], [7.363, 4.613, 18.549], [9.439, 6.902, 15.569], [9.499, 8.091, 17.651], [3.577, 0.297, 10.793], [1.691, 4.485, 12.326], [2.2, 1.378, 18.618], [8.083, 8.83, 14.163], [9.611, 1.524, 14.429], [8.931, 1.477, 16.93], [2.807, 6.275, 13.012], [5.718, 5.806, 14.844], [2.089, 8.782, 18.296], [0.187, 1.513, 21.932], [0.282, 8.539, 21.962], [7.364, 1.326, 18.723], [6.519, 7.766, 15.756], [5.055, 7.136, 19.244], [0.49, 3.123, 17.703], [5.812, 8.685, 12.988]]}, "structure_after_r2SCAN": {"cell_angstrom": [10.5, 10.5, 31.0], "elements": "O Si O O Si Si O O O O O Si O Si O Si O O Si O O O O Si Si O Si O Si O Si O O O Si Si O O Si O O O Si O Si O Si Si Si O O O Si Si O O O Si O O O O O O O Si O O O O O O O O O Hf Hf O O O O O O O O Hf O O O O O O O Hf O O O O O O Hf Hf O O O O Hf O Hf Hf O O O Hf Hf O O O O Hf O O O Hf O Hf O O O Hf Hf Hf O Hf O Hf O Hf Hf Hf Hf O O Hf O Pm Pm O Sm O Pm O Sm O O Sm O Pm O O O Pm O O Sm Sm O O O Sm O O Pm O", "tags": "100000110010011000101101101111001010101110010001001100001110001000001010212211122222122112221212211112211111122111121221112122222222221111221111111111111111111111111111111111", "positions_angstrom": [[8.425, 9.543, 9.86], [5.124, 1.172, 6.456], [5.323, 3.706, 8.794], [8.865, 1.651, 6.159], [7.66, 2.62, 6.678], [10.136, 1.412, 7.129], [7.851, 0.381, 12.05], [1.43, 9.441, 10.3], [8.237, 4.099, 6.425], [4.528, 6.225, 8.8], [7.963, 5.167, 14.612], [8.641, 9.618, 8.286], [7.549, 8.554, 5.434], [3.848, 0.982, 12.13], [3.359, 2.514, 11.952], [0.167, 6.698, 8.82], [8.772, 8.165, 7.584], [3.753, 8.69, 9.261], [2.814, 9.928, 9.623], [9.89, 0.076, 8.007], [9.587, 3.941, 10.442], [5.392, 1.064, 12.667], [0.75, 8.021, 8.024], [0.609, 8.435, 11.259], [9.393, 5.833, 15.143], [2.434, 0.303, 8.319], [5.898, 7.458, 11.828], [4.631, 6.532, 12.354], [2.378, 3.511, 11.105], [3.278, 4.449, 10.178], [5.025, 7.752, 8.844], [9.002, 6.321, 5.615], [6.262, 1.782, 10.465], [10.246, 2.674, 8.157], [9.036, 10.484, 11.019], [6.013, 2.256, 8.991], [1.449, 7.839, 12.436], [3.163, 4.462, 7.396], [10.308, 2.691, 9.806], [1.086, 1.513, 16.076], [7.261, 6.617, 12.259], [3.552, 1.296, 6.075], [1.809, 5.321, 7.094], [9.631, 5.156, 16.583], [9.44, 5.14, 6.644], [1.423, 5.681, 8.647], [2.34, 0.419, 6.71], [10.071, 1.16, 15.622], [8.935, 7.883, 5.975], [7.305, 10.165, 7.561], [3.07, 0.405, 13.405], [6.982, 0.494, 14.739], [4.047, 4.688, 8.788], [1.264, 8.144, 6.474], [5.156, 1.198, 8.094], [0.493, 4.634, 6.374], [5.951, 7.827, 10.204], [6.769, 1.627, 11.984], [9.736, 1.292, 10.46], [9.471, 5.82, 8.121], [0.996, 1.225, 6.304], [10.416, 8.448, 5.571], [10.416, 5.462, 13.927], [2.024, 6.709, 6.228], [6.22, 2.295, 5.966], [6.49, 9.203, 6.513], [7.465, 2.416, 8.282], [5.609, 8.139, 7.368], [10.403, 7.221, 10.341], [2.268, 9.375, 6.187], [1.396, 2.623, 10.194], [5.518, 10.246, 5.778], [4.519, 5.59, 25.081], [4.188, 1.424, 16.118], [7.003, 10.838, 23.314], [8.478, 3.839, 24.7], [1.73, 5.763, 19.875], [5.372, 9.098, 21.389], [3.662, 7.093, 14.993], [1.753, 3.836, 23.315], [4.521, 9.088, 25.078], [7.0, 3.84, 23.318], [9.726, 3.847, 23.113], [4.521, 2.088, 25.078], [7.921, 7.3, 17.873], [5.888, 5.59, 23.608], [4.478, 10.841, 23.121], [8.981, 3.573, 18.77], [0.902, 3.792, 19.691], [1.753, 7.335, 23.317], [2.079, 2.084, 25.128], [9.773, 2.091, 25.067], [2.901, 10.532, 20.08], [0.64, 5.586, 23.6], [8.458, 1.858, 20.611], [7.333, 9.09, 25.129], [2.078, 5.583, 25.13], [8.514, 5.563, 20.478], [3.558, 5.215, 20.348], [5.877, 2.011, 21.525], [3.545, 10.908, 17.725], [0.643, 9.085, 23.598], [4.475, 7.341, 23.122], [6.098, 3.699, 19.39], [7.885, 9.991, 17.911], [2.586, 3.909, 15.575], [4.963, 3.837, 20.932], [5.215, 0.592, 18.939], [6.496, 8.652, 17.621], [0.643, 2.085, 23.597], [7.334, 2.088, 25.128], [5.344, 3.911, 14.486], [0.288, 10.804, 19.509], [9.464, 10.708, 21.068], [1.792, 1.886, 20.081], [2.079, 9.087, 25.128], [1.862, 5.691, 17.912], [7.002, 7.338, 23.318], [1.756, 10.836, 23.312], [4.584, 3.581, 16.183], [8.453, 9.012, 20.781], [0.176, 7.494, 19.362], [9.772, 5.591, 25.074], [9.505, 3.713, 20.688], [9.773, 9.087, 25.069], [8.479, 7.337, 24.702], [4.473, 3.844, 23.123], [9.726, 7.34, 23.113], [7.331, 5.588, 25.131], [3.224, 3.835, 24.707], [8.479, 10.837, 24.698], [5.89, 2.088, 23.606], [9.729, 10.839, 23.113], [3.226, 10.835, 24.704], [5.161, 5.485, 16.766], [9.43, 7.272, 21.008], [2.773, 7.598, 20.253], [4.7, 7.23, 20.841], [3.225, 7.335, 24.707], [5.891, 9.089, 23.606], [4.717, 11.005, 20.939], [0.427, 5.706, 21.452], [3.474, 2.329, 20.955], [1.508, 9.098, 19.733], [9.767, 10.077, 15.517], [1.823, 2.411, 14.093], [8.79, 4.925, 12.26], [9.911, 9.41, 11.901], [4.986, 10.03, 14.694], [5.79, 5.666, 21.508], [3.524, 7.13, 17.198], [6.513, 3.102, 16.859], [7.584, 2.695, 14.92], [4.575, 9.306, 16.904], [7.422, 2.958, 12.567], [7.397, 5.115, 18.171], [9.329, 7.456, 15.286], [9.717, 8.555, 17.296], [3.657, 0.275, 10.711], [1.673, 4.246, 12.338], [2.494, 2.119, 18.242], [8.153, 9.187, 14.045], [9.939, 1.973, 14.188], [9.06, 1.94, 16.632], [2.479, 6.192, 13.344], [5.811, 6.241, 14.514], [2.013, 9.241, 17.782], [0.349, 2.055, 21.513], [0.46, 9.082, 21.519], [7.446, 1.76, 18.451], [6.58, 8.27, 15.6], [5.318, 7.495, 18.942], [0.714, 3.649, 17.289], [5.946, 8.718, 12.887]]}, "notes_on_the_results": {"known_limit": "Where our DFT code holds a lanthanide's 4f shell in the core, it uses pslibrary's PAW files with an added f projector. That projector was set by agreement with VASP, so a repeat in VASP isn't wholly independent. "}, "run_times": ["melt and quench of 2 cells with the learned potential PET-MAD, 64 runs (174 atoms): 3,325 to 5,804 s each on 4 vCPUs (AMD EPYC, Intel Xeon).", "r²SCAN relaxation in our DFT code, 128 runs (174 atoms): 193 to 1,130 s each on 16 vCPUs (AMD EPYC, Intel Xeon).", "HSE06 single point in our DFT code, 4 runs (174 atoms): 570 to 1,102 s each on 16 vCPUs (AMD EPYC, Intel Xeon)."]}